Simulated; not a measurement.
{"reaction": "MoO2(OMe)2 → MoO2(OMe) + OMe", "what": "Loss of OMe from dimethoxodioxomolybdenum as a radical, in the gas", "ligands": {"OMe": "methoxo"}, "about": "Each species is calculated as one uncharged molecule in vacuum, in its lowest form found, whatever its form in a real solid, liquid or vapour. Molecules are chosen to fill series, and some have never been made.", "series": ["Loss of OMe from MO2(OMe)2 as a radical, in the gas", "Loss of X from MoO2X2 as a radical, in the gas"], "method": {"program": "The DFT code, in Gaussian basis sets, with all electrons and scalar relativity (X2C).", "structures": "Shapes, conformers and spins were searched with the learned potential OrbMol-v2. The lowest few of each spin were then relaxed in PBE0-D3(BJ), which also gave the harmonic vibrations. That used x2c-TZVPPall on C and H, and the energies' basis on other atoms.", "energies": "Single points on those structures, each with a search for lower electronic states, in x2c-TZVPPall (quadruple zeta from K on) with added diffuse functions, and with no counterpoise correction. Open shells are unrestricted, and so is a singlet where that lowers it. Each species has the spin that is lowest in ωB97M-V, which is the main method. ωB97M(2) is a double hybrid. Its second-order term can fail badly for a partly filled d shell, above all in the first row.", "CCSD(T)": "On restricted Hartree–Fock orbitals, in x2c-TZVPPall, plus MP2's change on going to x2c-QZVPPall with added diffuse functions. Hf to Hg instead have cc-pwCVTZ-PP and cc-pwCVQZ-PP, with core potentials. The valence is correlated, with any shells just under it, and the rest is frozen. It isn't extrapolated to a complete basis.", "thermal_terms": "An ideal gas at 1 bar, of rigid rotors with PBE0-D3(BJ)'s unscaled harmonic vibrations. The entropy of modes under about 100 cm⁻¹ is damped by Grimme's formula. Only one conformer counts, so entropies and free energies of floppy molecules are rough. All the methods share these terms, and the spin–orbit shift.", "charges_and_bond_orders": "Intrinsic charges and spin populations come from the DFT code's own form of intrinsic atomic orbitals, and bond orders are Wiberg–Mayer indices in similar orbitals.", "spin_orbit_coupling": "Its shift is that of self-consistent two-component PBE0, in a triple-zeta basis with spin–orbit core potentials on heavy atoms. A light degenerate radical has its first-order lowering instead, and a free F, Cl or Br atom has its hydride's shift plus that lowering (an atom's from the DFT code's built-in PBE atom)."}, "check_against_measurements": "This reaction counts as unchecked, as the check had too few cases like it. On 30 measured transition metals' bond enthalpies (nearly all to F, Cl or methyl, and none of them to Zr or Hf), ωB97M-V is off by a mean of 18 kJ/mol (4.8%), and passes the marks that were set beforehand.", "check_of_the_search": "Of 139 random reactions that were searched again, with 2.5 times the effort and other random starts, 0 of 263 species and 2 of 32 saddles came out over 4 kJ/mol lower. The largest fall in a barrier was 41 kJ/mol (13%). The reaction enthalpies moved by a mean of 0.1 kJ/mol (0.04%). That leaves out 1 whose repeat hadn't ended.", "products_less_reactants": {"enthalpy_at_298_K_kJ_per_mol": {"ωB97M-V": 390.9, "PBE0-D3(BJ)": 389.4, "r²SCAN-D4": 399.8, "ωB97M(2)": 405.1, "CCSD(T)": 403.9}, "agreement": "The 5 values agree on its sign. They span 16 kJ/mol, or 4% of ωB97M-V's.", "its_parts_kJ_per_mol": {"ωB97M-V electronic energy": 406.0, "spin–orbit shift": -0.9, "PBE0-D3(BJ) zero-point energy": -16.5, "heating to 298 K": 2.3}, "PBE0-D3(BJ)_entropy_at_298_K_J_per_mol_K": 180, "ωB97M-V_Gibbs_energy_at_1_bar_kJ_per_mol": {"298 K": 337, "500 K": 299, "700 K": 262}, "D3(BJ)_dispersion's_part_of_PBE0's_value_kJ_per_mol": 8.9}, "the_broken_bond_in_PBE0-D3(BJ)": {"ligand": "OMe", "distances_Å": {"Mo–O": 1.855}, "bond_order": 0.86, "relaxed_force_constant_N_per_m": 414, "ligand's_intrinsic_charge_e": -0.33, "ligand's_Bader_charge_e": -0.5, "electronic_energy_to_part_the_unrelaxed_fragments_kJ_per_mol": 426, "their_relaxation_afterwards_kJ_per_mol": {"the rest": -16, "the ligand": -6}}, "ceilings_on_the_rate": {"method": "A rough ceiling, as no path was searched: the equilibrium constant, times the rate at which the two products would rejoin if every collision of hard spheres 5 Å across did so, and at most kT/h. A barrier to rejoining, a change of spin or the need to line up makes the real rate lower, perhaps by powers of ten. It's the forward rate alone, in the high-pressure limit, so a small molecule at a reactor's pressure can be far slower, and a surface far faster. The rates aren't checked against measurements, and an error of 10 kJ/mol changes one 8-fold at 300 °C. The methods share their entropies, whose error can be tenfold too, and isn't in the spread.", "200 °C": {"log10_of_the_rate_per_s": {"ωB97M-V": -23.7, "PBE0-D3(BJ)": -23.6, "r²SCAN-D4": -24.7, "ωB97M(2)": -25.3, "CCSD(T)": -25.2}, "spread_across_methods_in_powers_of_ten": 1.7, "in_ωB97M-V": {"set_by": "the products' parting", "ΔH_kJ_per_mol": 390, "log10_of_the_prefactor_of_exp(−ΔH/RT)_per_s": 19.3}}, "300 °C": {"log10_of_the_rate_per_s": {"ωB97M-V": -16.2, "PBE0-D3(BJ)": -16.1, "r²SCAN-D4": -17.0, "ωB97M(2)": -17.5, "CCSD(T)": -17.4}, "spread_across_methods_in_powers_of_ten": 1.4, "in_ωB97M-V": {"set_by": "the products' parting", "ΔH_kJ_per_mol": 389, "log10_of_the_prefactor_of_exp(−ΔH/RT)_per_s": 19.2}}, "400 °C": {"log10_of_the_rate_per_s": {"ωB97M-V": -10.9, "PBE0-D3(BJ)": -10.8, "r²SCAN-D4": -11.6, "ωB97M(2)": -12.0, "CCSD(T)": -11.9}, "spread_across_methods_in_powers_of_ten": 1.2, "in_ωB97M-V": {"set_by": "the products' parting", "ΔH_kJ_per_mol": 388, "log10_of_the_prefactor_of_exp(−ΔH/RT)_per_s": 19.2}}}, "species": [{"species": "MoO2(OMe)2", "name": "dimethoxodioxomolybdenum", "formula": "C2H6MoO4", "spin": "singlet", "starts_relaxed": {"by the learned potential": 32, "by DFT, until clearly higher": 3}, "in_PBE0-D3(BJ)": {"bonds_to_the_centre": [{"ligand": "O", "count": 2, "distances_Å": {"Mo–O": 1.68}, "bond_order": 1.77, "relaxed_force_constant_N_per_m": 824, "ligand's_intrinsic_charge_e": -0.58}, {"ligand": "OMe", "count": 2, "distances_Å": {"Mo–O": 1.855}, "bond_order": 0.86, "relaxed_force_constant_N_per_m": 414, "ligand's_intrinsic_charge_e": -0.33}], "angles_degrees": {"O–Mo–O": [109, 110]}, "centre's_charge_e": {"intrinsic": 1.82, "Bader": 2.71}, "dipole_moment_D": 3.37, "highest_filled_level_eV": -8.74, "orbital_gap_eV": 6.93, "zero_point_energy_kJ_per_mol": 236.8, "entropy_at_298_K_J_per_mol_K": 416, "strongest_harmonic_infrared_bands_[cm⁻¹,km/mol]": [[627, 155], [1013, 234], [1036, 177], [1125, 578], [3032, 116]], "atoms_Å": "Mo 0.000 0.000 0.000; O -0.445 1.477 -0.665; O -1.183 -0.524 1.071; C 0.287 -1.161 -2.768; O 0.193 -1.242 -1.364; H -0.409 -1.876 -3.209; H 0.045 -0.156 -3.122; H 1.303 -1.415 -3.077; C 2.073 -0.234 2.174; O 1.601 0.191 0.917; H 2.819 -1.019 2.034; H 1.258 -0.620 2.792; H 2.539 0.613 2.681"}}, {"species": "MoO2(OMe)", "name": "methoxodioxomolybdenum", "formula": "CH3MoO3", "spin": "doublet", "⟨S²⟩_in_ωB97M-V": 0.754, "starts_relaxed": {"by the learned potential": 24, "by DFT, until clearly higher": 5}, "in_PBE0-D3(BJ)": {"bonds_to_the_centre": [{"ligand": "O", "count": 2, "distances_Å": {"Mo–O": 1.681}, "bond_order": 1.85, "relaxed_force_constant_N_per_m": 807, "ligand's_intrinsic_charge_e": -0.58}, {"ligand": "OMe", "count": 1, "distances_Å": {"Mo–O": 1.85}, "bond_order": 0.89, "relaxed_force_constant_N_per_m": 396, "ligand's_intrinsic_charge_e": -0.33}], "angles_degrees": {"O–Mo–O": [112, 117, 119]}, "centre's_charge_e": {"intrinsic": 1.49, "Bader": 2.24}, "centre's_intrinsic_spin_population": 0.99, "dipole_moment_D": 4.09, "highest_filled_level_eV": -6.92, "orbital_gap_eV": 3.82, "zero_point_energy_kJ_per_mol": 124.9, "entropy_at_298_K_J_per_mol_K": 363, "strongest_harmonic_infrared_bands_[cm⁻¹,km/mol]": [[585, 56], [995, 276], [1035, 158], [1172, 193], [1182, 141]], "atoms_Å": "Mo 0.000 0.000 0.000; O -0.520 1.009 -1.240; O 1.660 0.096 0.249; C -2.093 0.340 2.300; O -1.060 -0.176 1.506; H -2.613 -0.492 2.779; H -2.804 0.911 1.700; H -1.672 0.983 3.077"}}, {"species": "OMe", "name": "methoxyl radical", "formula": "CH3O", "smiles": "C[O]", "spin": "doublet", "⟨S²⟩_in_ωB97M-V": 0.754}], "run_times": ["search over shapes, conformers and spins, with the learned potential OrbMol-v2, 3 runs (5 to 13 atoms): 16 to 58 s each on 4 vCPUs (AMD EPYC, Intel Xeon).", "PBE0-D3(BJ) relaxations and vibrations, in the DFT code (13 atoms): 203 s on 8 vCPUs (AMD EPYC).", "single points in four functionals, with PBE0's charges and bond orders, in the DFT code (13 atoms): 81 s on 8 vCPUs (AMD EPYC).", "PBE0-D3(BJ) relaxations and vibrations, in the DFT code, 2 runs (5 to 8 atoms): 26 to 686 s each on 4 vCPUs (AMD EPYC).", "single points in four functionals, with PBE0's charges and bond orders, in the DFT code, 2 runs (5 to 8 atoms): 17 to 92 s each on 4 vCPUs (AMD EPYC).", "PBE0 single points without and with spin–orbit coupling, in the DFT code, 3 runs (5 to 13 atoms): 7 to 49 s each on 4 vCPUs (AMD EPYC).", "CCSD(T) in a triple-zeta basis, and MP2 in a quadruple-zeta one, in the DFT code (13 atoms): 111 s on 16 vCPUs (AMD EPYC).", "CCSD(T) in a triple-zeta basis, and MP2 in a quadruple-zeta one, in the DFT code (8 atoms): 285 s on 8 vCPUs (AMD EPYC).", "CCSD(T) in a triple-zeta basis, and MP2 in a quadruple-zeta one, in the DFT code (5 atoms): 16 s on 4 vCPUs (AMD EPYC).", "PBE0-D3(BJ) single points of the two unrelaxed fragments, in the DFT code (8 atoms): 12 s on 4 vCPUs (AMD EPYC)."]}